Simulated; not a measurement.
{"formula": "Gd3InO6", "space_group": "Cmc2_1", "property": "Mössbauer parameters", "of": {"nucleus": "155Gd"}, "method": {"name": "r²SCAN", "program": "dft", "known_error": "In our tests its isomer shifts missed 17 measured ones by 0.02 mm/s on average, of a range of 0.7."}, "notes": ["The parameters are for atoms at rest. Velocities are for the γ ray of 86.5 keV. The coupling is eQVzz, for the ground level's tabulated quadrupole moment Q of +1270 mb (Stone, IAEA, INDC(NDS)-0833, 2021). A site's number counts its element's sites in the structure's order.", "The isomer shift is against a source in SmPd₃, from the density at the nucleus by a straight line that is fitted to the measured shifts of 17 sites. Thirteen of those sites are in closely related silicides, and none is in an oxide. In our tests on three metals, Vzz was 0.4 to 1.6 times the measured one.", "Spin–orbit coupling is left out, which can move the gradients at and beside Gd and In. In our tests it moved some heavy elements' by next to nothing, and Bi's in Bi₂Se₃ by over half.", "The gradients are those of the magnetic state, whose order, uneven filling of the orbitals or slight distortion can give a site a gradient or an asymmetry that the structure's symmetry forbids.", "Where the asymmetry is near 1, the signs and Vzz's axis say little.", "The remaining notes are on the crystal's structure and ground state.", "The gap in r²SCAN is typically 20 to 30% too narrow, by our tests.", "r²SCAN can choose the wrong magnetic order, or give one to a crystal that really has none."], "caution": "The crystal's structure or ground state is in some doubt; see the notes after the results.", "values": {"sites": {"Gd1": {"isomer_shift_mm_per_s": 0.53, "quadrupole_coupling_mm_per_s": -1.11, "Vzz_1e21_V_per_m2": -2.53, "asymmetry": 0.72, "Vzz_axis": "at 67° to its shortest bond (to O)"}, "Gd2": {"isomer_shift_mm_per_s": 0.51, "quadrupole_coupling_mm_per_s": 7.17, "Vzz_1e21_V_per_m2": 16.3, "asymmetry": 1.0}}, "mean_isomer_shift_mm_per_s": 0.52}, "structure": {"cell": {"a": 9.037, "b": 11.318, "c": 5.633}, "sites": [["Gd", "4a", 0, 0.1014, 0], ["Gd", "8b", 0.1957, 0.3939, 0.0521], ["In", "4a", 0, 0.3166, 0.5689], ["O", "4a", 0, 0.2807, 0.2169], ["O", "4a", 0, 0.4734, 0.7641], ["O", "8b", 0.1604, 0.0176, 0.2757], ["O", "8b", 0.1635, 0.2347, 0.7705]], "relaxed_in": "r²SCAN", "starting_structure": "a calculated one from the Alexandria database"}, "ground_state": {"method": "r²SCAN", "program": "dft", "energy_above_hull_meV_per_atom": 45, "magnetic_order": "antiferromagnetic", "kind_of_order_is_decided_in_this_method": false}, "notes_on_the_results": {"notes": ["At Gd2 the asymmetry is so near 1 that the quadrupole coupling and Vzz have no sign.", "No hyperfine field is given, since in our tests at Eu and Gd its contact part was 3 to 8 times the whole measured field.", "The remaining notes are on the crystal's structure and ground state.", "Another structure of this formula, one from the Materials Project in space group R-3, lies 37 meV per atom below the crystal.", "The magnetic order is undecided, since the lowest states are too close to rank with confidence.", "The gap depends on the order: in r²SCAN and on the same k-points, another state, with a net moment of 7.0 μB per formula unit, has a gap that is 0.07 eV wider."]}, "run_times": {"this_property": ["r²SCAN single point with electric field gradients (20 atoms, 128 k-points, spin-polarised): 66 s on 16 vCPUs (AMD EPYC)."]}}